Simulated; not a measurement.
{"formula": "Lu3Cu4Si4", "space_group": "Immm", "property": "surface energy and work function", "of": {"face": "(1 0 0)", "termination": "Lu3Cu4Si4, with Lu3Cu4Si4 at 2.02 Å beneath it as cut"}, "method": {"name": "r²SCAN on a slab", "program": "dft", "known_error": "In our r²SCAN tests, work functions were 0.2 eV too low on average and up to 0.7 (37 faces of 16 crystals), and five elements' mean surface energies within 21% of measurement; compounds' are untested."}, "notes": ["The surface stress is rough: in our test on one face of a metal, it went from 0.8 to 1.9 N/m with the mesh and the thickness.", "The cut breaks 18.6 Lu–Cu (2.89 to 3.28 Å), 18.6 Lu–Si (2.86 to 2.91 Å) and 9.3 Cu–Si (2.45 Å) bonds per nm², for the two new faces together.", "The slab is bare and stoichiometric. A learned potential (PET-OMat) chose its cut and starting positions, from which r²SCAN relaxed it. A reconstruction may have been missed, and no other thickness was tried."], "values": {"surface_energy_J_per_m2": 1.91, "work_function_eV": 4.24, "tensile_surface_stress_averaged_over_directions_N_per_m": 1.6, "outer_atoms_move_out_from_slab_middle_A": {"Lu": 0.0, "Si": 0.08, "Cu": -0.15}}, "structure": {"cell": {"a": 4.036, "b": 6.45, "c": 13.369}, "sites": [["Lu", "2a", 0, 0, 0], ["Lu", "4j", 0.5, 0, 0.3716], ["Cu", "8l", 0, 0.3081, 0.3297], ["Si", "4h", 0, 0.1866, 0.5], ["Si", "4i", 0, 0, 0.2165]], "relaxed_in": "r²SCAN", "starting_structure": "a calculated one from the Materials Project", "slab": {"atoms": 66, "thickness_A": 12.1, "surface_cell": {"a": 6.45, "b": 13.37, "gamma": 90.0}}}, "ground_state": {"method": "r²SCAN", "program": "dft", "energy_above_hull_meV_per_atom": 0, "magnetic_order": "none"}, "run_times": {"this_property": ["The learned potential PET-OMat, first guess at the structure, which DFT may not use (11 atoms): 11 s on 4 vCPUs (AMD EPYC).", "The learned potential PET-OMat, screening and relaxations of candidate slabs, 3 runs (at most 112 atoms): from 36 s (1 face) to 4.6 min (13 faces) on 16 vCPUs (AMD EPYC), summing to 6.2 min.", "r²SCAN relaxation in a fixed cell, 4 runs (cell with vacuum): from 34 s (22 atoms, 54 k-points, 5 steps) to 97 s (55 atoms, 20 k-points, 4 steps) on 16 vCPUs (AMD EPYC), summing to 4.2 min.", "r²SCAN single point, 8 runs: from 41 s (11 atoms, 1,260 k-points) to 2.4 min (55 atoms, 48 k-points, cell with vacuum) on 16 vCPUs (AMD EPYC), summing to 9.6 min.", "Together these used 5.3 vCPU-hours.", "These runs were for 4 cuts of its faces together."]}}